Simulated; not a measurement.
{"formula": "MgSnO3", "space_group": "R-3", "property": "point defect", "of": {"defect": "O vacancy"}, "method": {"name": "r²SCAN supercell at one k-point, searched from several starting structures in PBEsol, corrected for its size, and set against HSE06's band edges", "program": "VASP 6.6.1, with our DFT code for the band edges and the permittivity, and pydefect 0.10.1 for the correction", "known_error": "Seven anion vacancies' levels were 0.6 eV from measured ones on average; formation energies were 0.5 eV off for Schottky and Frenkel pairs, nearly all in halides, and a like calculation of neutral oxygen vacancies was 0.8 eV off."}, "notes": ["Charges from +2 to 0 were calculated, in a supercell of 80 atoms whose images lie 10.5 Å apart. There, at one mean-value k-point, away from Γ, VASP relaxed six defect structures with PBEsol, and then, with r²SCAN, the best at each charge that the defect held. A relaxation stops, often at its first step in the second functional, once it is predicted to gain under 4 meV more in the first or 8 meV in the second, and that gain is counted. One that runs out of steps may have up to 50 meV left. The size correction (after Kumagai and Oba) uses a static permittivity of 9.7 to 10.4 by axis.", "The remaining notes are on the crystal's structure and ground state.", "The gap in r²SCAN is typically 20 to 30% too narrow, by our tests."], "caution": "Some of these results are doubtful; see the notes after them.", "structure": {"cell": {"a": 5.265, "c": 14.102}, "sites": [["Mg", "6c", 0, 0, 0.1435], ["Sn", "6c", 0, 0, 0.3523], ["O", "18f", 0.0056, 0.3031, 0.2512]], "relaxed_in": "r²SCAN", "starting_structure": "a calculated one from the Materials Project"}, "values": {"host_band_gap_eV": 4.51, "stable_charges": [2, 1, 0], "further_charges_may_be_stable": true, "transition_levels": [{"charges": "+2/+1", "above_valence_band_eV": 2.44, "below_conduction_band_eV": 2.07}, {"charges": "+1/0", "above_valence_band_eV": 2.79, "below_conduction_band_eV": 1.73}], "formation_energy_with_fermi_level_at_valence_band_top_eV": {"+2": -3.4, "+1": -0.96, "0": 1.82}, "formation_energy_with_fermi_level_in_mid_gap_eV": 1.11, "growth_for_these_energies": {"favours_the_defect": "most", "chemical_potentials_from_elements_at_0_K_eV": {"O": -2.8}, "in_equilibrium_with": ["the phases into which the crystal would decompose, in its place", "elemental Sn", "solid SnO₂ from the Materials Project"]}, "opposite_growth": {"chemical_potentials_from_elements_at_0_K_eV": {"O": -1.1}, "in_equilibrium_with": ["the phases into which the crystal would decompose, in its place", "O₂ gas at 1000 K and 1 bar"], "adds_to_formation_energy_eV": 1.7}, "unpaired_electrons": {"+2": 0, "+1": 1, "0": 0}, "capture_of_a_carrier": {"charge_before": 1, "captures": "hole", "zero_phonon_line_eV": 2.44, "relaxation_energy_eV": 1.12, "mean_phonon_energy_meV": 45, "huang_rhys_factor": 24.7, "classical_barrier_to_nonradiative_capture_eV": 0.39, "emission_peak_if_radiative_eV": 1.32, "emission_width_at_300_K_eV": 0.63}}, "ground_state": {"method": "r²SCAN", "program": "our DFT code", "energy_above_hull_meV_per_atom": 9, "magnetic_order": "none"}, "notes_on_the_results": {"notes": ["Aligned by the mean electrostatic potential, HSE06's valence-band top lies 0.79 eV below r²SCAN's, and its conduction-band bottom 0.18 eV above r²SCAN's, whose gap is 3.54 eV with the supercell's settings. These values leave out spin–orbit coupling, which hardly changes the ground state's gap. Unless it is said below, a deep level stays put while those edges move, so its depth changes by that edge's shift.", "At a charge of +2, its 2 nearest Sn (at first 2.03 to 2.13 Å away) move about 0.25 Å outwards, and its 2 nearest Mg (at first 2.06 to 2.19 Å away) move about 0.25 Å outwards. At a charge of +1, with one unpaired electron and 46% of the atoms' spin on one Sn and one O, its 2 nearest Sn (at first 2.03 to 2.13 Å away) move about 0.05 Å outwards, and its 2 nearest Mg (at first 2.06 to 2.19 Å away) move about 0.2 Å outwards. At a charge of 0, its 2 nearest Sn (at first 2.03 to 2.13 Å away) move by up to 0.2 Å inwards, and its 2 nearest Mg (at first 2.06 to 2.19 Å away) move about 0.15 Å outwards.", "These energies put the crystal 9 meV per atom above its competing phases of other formulas, which is within the functional's error, so it is taken as level with them, which narrows the chemical potentials' range or fixes them.", "At a charge of +1 the defect can capture a hole from the valence-band top, which frees 2.44 eV. The atoms then move, by 3.5 amu^½ Å in mass-weighted distance, and give 1.12 eV to phonons, so the emission peaks at 1.32 eV. Of that relaxation, 0.32 eV is the correction for the cell's size, mostly for the ions' polarisation beyond it. The motion and its forces are only those within the cell. By the forces that set off that motion, the phonons' mean energy is 45 meV, and so the Huang–Rhys factor is 25. That makes the band 0.53 eV wide at half its height in the cold, and 0.63 eV at 300 K. The two states' parabolas cross 0.39 eV up, which is the classical barrier to capture without light. Any error in HSE06's gap passes into these energies. Stiff modes rule the phonons' mean energy, so the Huang–Rhys factor is a lower bound. The hole is taken from its band's edge, though by this method it first traps itself in this crystal, by 0.67 eV, which would lower the zero-phonon line by as much. In our tests in GaN, this method's emission peaks were 0.15 to 0.9 eV too low.", "No run was made at a negative charge, since the search stops where PBEsol shows no level of the defect's own for more electrons, so such a state isn't ruled out.", "O₂ is taken as no richer than at 1000 K and 1 bar, and all else is at 0 K. With the Fermi level less than 1.70 eV above the valence-band top its energy is below zero, so it would form until it had pushed the Fermi level back.", "HSE06 often makes so wide a gap too narrow, by a few tenths of an eV or, in the widest, by over 2 eV, so levels may lie further from one edge or both than is given, and one just inside the true gap may be missed. The edges' error also passes into the formation energies of charged states, and of those with a shallow or localised carrier."]}, "run_times": {"this_property": ["Our DFT code, r²SCAN single point (10 atoms, 98 k-points): 7 s on 4 vCPUs (Intel Xeon Platinum 8259CL).", "Our DFT code, HSE06 single point with band energies (10 atoms, 4×4×4 k-mesh, bands at 2 k-points): 11 s on 16 vCPUs (AMD EPYC).", "Our DFT code, r²SCAN single point with band energies (10 atoms, 196 k-points, bands at 4 k-points): 7 s on 4 vCPUs (Intel Xeon Platinum 8488C).", "Our DFT code, r²SCAN DFPT Γ-point phonons, permittivity and Born charges with their ground state (10 atoms, 98 k-points, further k-points of its own for the field's response): 9 s on 16 vCPUs (AMD EPYC).", "pydefect, finite-size charge corrections, 8 runs: 2 to 4 s each on 4 vCPUs, summing to 23 s.", "Its runs, timed or not, include those on the perfect crystal, and any on an element, but not those behind its hull of competing phases."]}}